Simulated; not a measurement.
{"fragment": "Mo(C6H6)(CO)3", "formula": "MoC9H6O3", "covered_by": "NH*, 16 in the cell, or 9.1 a nm²", "abbreviations": {"C6H6": "benzene, C6H6"}, "face": "Mo(110)", "about": "Part of a network of reactions for the thermal atomic layer deposition of Mo on itself. The slab was cut from the crystal at rev-vdW-DF2's lattice (a = 3.149 Å), and is 6.7 Å thick, with its lowest 50% of atoms held. In rev-vdW-DF2's tests of this slab with Cl, CO and an adatom, a finer k-mesh than the energies' moved an energy of adsorption by up to 0.03 eV (1.5%), a wider cell (where the site was the same) by 0.02 eV (0.8%), and more held layers by 0.02 eV (0.9%), where the percentages are of those energies' mean size. ", "method": "Plane-wave PAW DFT in our DFT code. rev-vdW-DF2 made the structures and vibrations, from starts that learned potentials proposed, and r²SCAN+rVV10, optB88-vdW and RPBE are single points on those structures. optB88-vdW is close kin to rev-vdW-DF2, so their agreement shows little. RPBE has no dispersion, so it binds large fragments too weakly, to the slab and to each other. A star marks what is adsorbed. Energies are electronic, with no zero-point energy unless they say so. PET-MAD ran with D3 dispersion. The slab is Mo100, with its lowest 50 atoms held, in a cell of 1.75 nm² by 25 Å, with a dipole correction. Its k-mesh is 2×2 shifted for structures and 3×3 for energies, which are extrapolated from a Gaussian smearing of 0.2 eV. Each energy had a search for lower electronic states. rev-vdW-DF2's also tested for a magnet, and the other methods have spin only where it found one. In a bond or a structure the slab's atoms are marked (s) and the layer's (l), and z is from the slab's highest atom under the layer alone. Atoms count as bonded within 1.22 times the sum of their covalent radii plus 0.1 Å, and hollows of different stacking aren't told apart. Wavenumbers are with the slab held still, so by the reduced mass the stretch of a bond to one of its atoms is too low, by up to about half where that atom is much the lighter. The layer is held still too, so the stretch of a heavy atom's bond to one of its light atoms can be several times too low. The layer's copies are spectators, and whatever the equation names is added to them. Every structure has that same count, which stay whole on the slab but are arranged anew, and its energy is taken against the layer alone, as its own search arranged it, which needn't be the lowest way. What is added can squeeze the spectators into the rest of a small cell, which can cost more than on a wide face at this coverage. Only a metal atom that is added, bare or in a complex, may bond to spectators, and not if one of its ligands is their like. Any other bond to one counts as another species, and so as another step. Whether such a layer would form, or last at a process's temperature, isn't tested here.", "the_layer_alone_in_rev-vdW-DF2": {"copies_by_their_bonds": {"N to 3 Mo": 11, "N to 4 Mo": 5}}, "known_errors": ["Against 9 binding energies of H, O and small molecules on Ru, Rh and Ir, derived from measurements, the mean absolute error was 0.33 eV (29% of the mean size) in rev-vdW-DF2, 0.49 (43%) in r²SCAN+rVV10, 0.33 (29%) in optB88-vdW and 0.29 (25%) in RPBE. In rev-vdW-DF2, all of them were too strong. RPBE's error is mostly that of NH₃ and two alkanes, which it binds too weakly or not at all. In rev-vdW-DF2, 7 differences between them of over 0.2 eV (0.61 on average) were 25% off, and 100% had the right sign. So rev-vdW-DF2 missed our pass mark (0.2 eV and 25%, with differences under 50% off and 85% right in sign). Trends between faces are barely tested. No measured case had a halogen, a precursor or a large ligand, or was on Mo or a compound.", "In all 26 whole reactions that were checked against tabulated enthalpies (of metal halides, carbonyls and RuO₄), all four methods put the way from the gaseous precursor to the film too far uphill, by a mean 1.6 to 1.9 eV a molecule (47% to 57% of the mean size). Their spread doesn't show this error, and how it's shared among the steps is unknown.", "That check is of clean faces. Among spectators only two values were checked, water's binding among O on Ru and CO's barrier to burning among O on Rh (with 0.44 of a layer, against the measured 0.5), and the mean absolute error was 0.18 eV (20% of the mean size) in rev-vdW-DF2, 0.33 (37%) in r²SCAN+rVV10, 0.18 (21%) in optB88-vdW and 0.27 (30%) in RPBE. These are too few for a pass.", "A lower arrangement may exist. A fragment that is no step's reactant has seldom had such a start.", "Of 161 random states and tops on covered faces, a search twice as long from another seed found one lower by over 0.1 eV for 29 (18%), by 1.12 eV at most, and only a higher one for 25. It found one for 1 of the 2 that had none.", "In 14 random cases with no spin in the narrower cells, VASP's r²SCAN+rVV10 gave the saddles' heights over their two ends within 0.008 eV of this program's on average (1.0% of their mean size), and 0.04 eV at worst."], "search": "The learned potential PET-MAD relaxed 56 starts, and then 32 changes to the lowest. The starts brought the free molecule down onto the layer or into a hole in it, or took its poses from the clean face, so a lower form may lie behind a barrier. Some were set aside, as it broke up (2 starts). Another learned potential relaxed the lowest again. DFT relaxed 4 of the proposed structures.", "reaction": "Mo(C6H6)(CO)3(g) → Mo(C6H6)(CO)3*", "its_energy_eV": {"covered": {"rev-vdW-DF2": -3.79, "r²SCAN+rVV10": -4.3, "optB88-vdW": -3.49, "RPBE": -0.62, "range": "3.68 eV, 121% of their mean size (0.81 eV without RPBE)", "signs": "agree"}, "clean": {"rev-vdW-DF2": -5.33, "r²SCAN+rVV10": -5.86, "optB88-vdW": -5.06, "RPBE": -2.67}}, "rise_from_the_clean_face_eV": {"rev-vdW-DF2": 1.53, "r²SCAN+rVV10": 1.55, "optB88-vdW": 1.57, "RPBE": 2.05, "range": "0.52 eV, 31% of their mean size (0.04 eV without RPBE)", "signs": "agree"}, "entrance": "PET-MAD pressed the molecule through the layer onto the slab and lifted it off in several ways, and DFT relaxed only the highest point of the lowest one or two, with the height of its centre held and springs that keep its bonds from stretching far, which can raise it. A point whose layer then moved by over 0.8 Å is passed over, so the easiest way in may be lower. It lay 3.6 Å from the slab, and at -0.21 eV against the free molecule in rev-vdW-DF2. So no clear barrier over the gas was seen, but the potential may hide one further in.", "in_rev-vdW-DF2": {"bonded": "Mo to 3 Mo; C to 3 Mo (×2); O to 2 Mo (×2); O to 1 Mo; C to 4 Mo", "bonded_on_the_clean_face": "Mo to 3 Mo; C to 3 Mo (×3); O to 2 Mo (×2); O to 1 Mo", "bonds_to_the_slab_Å": {"Mo1–Mo(s)": [2.89, 2.92, 2.96], "C14–Mo(s)": [2.17, 2.19, 2.35], "O15–Mo(s)": [2.17, 2.23], "C16–Mo(s)": [2.19, 2.24, 2.27], "O17–Mo(s)": [2.08], "C18–Mo(s)": [2.1, 2.3, 2.4, 2.69], "O19–Mo(s)": [2.14, 2.29]}, "own_bonds_Å": {"Mo1–C2": 2.36, "Mo1–C4": 2.35, "C2–C4": 1.42, "Mo1–C6": 2.37, "C4–C6": 1.42, "Mo1–C8": 2.35, "C6–C8": 1.41, "Mo1–C10": 2.34, "C8–C10": 1.43, "Mo1–C12": 2.37, "C2–C12": 1.42, "C10–C12": 1.42, "Mo1–C14": 2.06, "C14–O15": 1.37, "Mo1–C16": 2.08, "C16–O17": 1.31, "Mo1–C18": 2.02, "C18–O19": 1.32}, "bader_charge_e": -2.83, "bader_charges_e": {"Mo1": 1.24, "C2": -0.1, "C4": -0.11, "C6": -0.08, "C8": -0.09, "C10": -0.1, "C12": -0.09, "C14": -0.27, "O15": -1.07, "C16": -0.16, "O17": -1.09, "C18": -0.15, "O19": -1.1}, "work_function_eV": {"the_layer_alone": 3.11, "with_it": 2.93}, "wavenumbers_cm-1": "51 68 80 137 145 157 174 247 259 285 285 290 308 310 322 356 385 396 406 424 447 466 506 530 542 589 593 609 632 731 820 828 871 892 921 959 987 991 1000 1029 1112 1124 1133 1195 1203 1316 1362 1419 1423 1445 1461 3090 3094 3098 3106 3107 3114", "to_the_nearest_spectators_Å": ["O19–N(l) 2.51", "O17–N(l) 2.65", "O19–N(l) 2.81"], "structure_Å": "Mo1 0.00 0.00 2.36; C2 -1.35 0.12 4.29; H3 -2.43 0.25 4.26; C4 -0.78 -1.18 4.25; H5 -1.42 -2.06 4.20; C6 0.64 -1.33 4.21; H7 1.07 -2.33 4.11; C8 1.47 -0.20 4.19; H9 2.55 -0.30 4.08; C10 0.89 1.11 4.22; H11 1.54 1.99 4.15; C12 -0.51 1.27 4.29; H13 -0.96 2.26 4.27; C14 0.07 -1.76 1.30; O15 0.57 -2.98 1.63; C16 -1.54 1.07 1.46; O17 -2.58 1.64 2.00; C18 1.63 0.63 1.34; O19 2.86 0.95 1.70; Mo(s) -1.62 -0.70 0.04; Mo(s) 0.01 1.80 0.01; Mo(s) 1.08 -0.62 -0.25; Mo(s) -0.61 -3.25 -0.16; Mo(s) 2.07 -3.06 -0.02; Mo(s) -2.73 2.16 -0.01; Mo(s) 2.65 2.11 -0.08; Mo(s) 3.78 -0.38 0.08; N(l) 5.28 0.46 1.23; N(l) -4.20 3.43 0.91; N(l) 3.91 3.44 0.94"}, "doubts": ["Some of these results are doubtful; see the notes after them."], "notes_on_the_results": {"doubts": ["On PET-MAD 14 of 112 starts of Mo(C6H6)(CO)3* on the clean face broke up, so it may split as it lands. Its state is only the lowest that stayed whole."]}, "run_times": ["a search for a fragment's layers with the learned potential PET-MAD (158 atoms): 1,638 s on 16 vCPUs (AMD EPYC).", "anneals by molecular dynamics, and relaxations with a learned potential, and not DFT (132 atoms): 91 s on one shared H100.", "relaxations with a learned potential, and not DFT, 2 runs (132 to 151 atoms): 2 s each on one shared H100.", "rev-vdW-DF2 relaxation of a slab in our DFT code, 9 runs (132 to 151 atoms): 108 to 1,699 s each on 16 vCPUs (AMD EPYC, Intel Xeon).", "rev-vdW-DF2 single point on a slab in our DFT code, with a search for lower electronic states, 6 runs (132 atoms): 90 to 723 s each on 16 vCPUs (AMD EPYC, Intel Xeon).", "a search for a fragment's poses with the learned potential PET-MAD (119 atoms): 2,247 s on 16 vCPUs (AMD EPYC).", "a search for a fragment's poses among spectators with the learned potential PET-MAD (151 atoms): 2,363 s on 16 vCPUs (Intel Xeon).", "r²SCAN+rVV10 single point on a slab in our DFT code, with a search for lower electronic states, 5 runs (132 to 151 atoms): 457 to 514 s each on 16 vCPUs (AMD EPYC, Intel Xeon).", "optB88-vdW single point on a slab in our DFT code, with a search for lower electronic states, 5 runs (132 to 151 atoms): 125 to 349 s each on 16 vCPUs (AMD EPYC, Intel Xeon).", "RPBE single point on a slab in our DFT code, with a search for lower electronic states, 5 runs (132 to 151 atoms): 91 to 429 s each on 16 vCPUs (AMD EPYC, Intel Xeon).", "a run of our DFT code that needed more memory, 3 runs (132 to 151 atoms): 180 to 420 s each on 16 vCPUs (AMD EPYC).", "rev-vdW-DF2 single point on a slab in our DFT code, with a search for lower electronic states, 3 runs (132 to 151 atoms): 330 to 703 s each on 32 vCPUs (AMD EPYC, Intel Xeon).", "rev-vdW-DF2 force constants of an adsorbate by finite differences in our DFT code, 4 runs (151 atoms): 1,191 to 1,939 s each on 16 vCPUs (AMD EPYC, Intel Xeon).", "rev-vdW-DF2 relaxation with a molecule's height held in our DFT code, with the learned potential PET-MAD choosing the steps, 2 runs (151 atoms): 468 to 622 s each on 16 vCPUs (AMD EPYC)."]}